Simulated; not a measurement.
{"formula": "Mn2Co2NiRhGa2", "space_group": "P-4m2", "property": "relaxed structure and formation energy", "method": {"name": "r²SCAN", "program": "dft", "known_error": "On magnetic metals in our tests, it missed measured formation enthalpies by 0.08 eV per atom and volumes by 2% on average. Its competing phases and elements may have used any of our builds. Put on one zero, their energies agreed within 0.13 meV per atom in nine of ten, but about one magnetic run in fifty ended in another state."}, "notes": ["A learned potential took the relaxation's first steps, and DFT finished it. No distortion of lower symmetry was looked for, except any that an order of spins or orbitals brings, so the crystal may be unstable against one.", "The hull is built from a list of measured and predicted phases of these elements, in the same method. Most of those were relaxed by a learned potential and then loosely by DFT, which in a few left the potential's cell as it was.", "In our tests the cohesive energies of 22 transition metals missed by 0.4 eV per atom on average, and a compound carries its elements' errors in proportion.", "The states at the Fermi level are averaged over about 0.1 eV.", "A label such as Co1 counts that element's sites, in the structure's order.", "Our list of phases has no other structure of this formula, so none was compared.", "r²SCAN puts the magnetic metals Cr, Fe and Co too low in energy beside many of their compounds, so one that has been made can seem unstable, most of all where that element is among its competing phases. In our tests, the formation energies of CoSb, Co₂P, Zr₂Co, HfCo₂, FeGe, FeSi and Cr₃Si lay about 0.1 to 0.2 eV per atom above measured ones, but those of Pt's alloys with Cr or Fe (CrPt₃, FePt, FePt₃ and Fe₃Pt) lay about as far below.", "r²SCAN can give a metal moments that are too large, or that the real one lacks, and can choose the wrong order."], "structure": {"cell": {"a": 4.105, "c": 5.828}, "sites": [["Mn", "2g", 0, 0.5, 0.2428], ["Co", "1a", 0, 0, 0], ["Co", "1c", 0.5, 0.5, 0.5], ["Ni", "1b", 0.5, 0.5, 0], ["Rh", "1d", 0, 0, 0.5], ["Ga", "2g", 0, 0.5, 0.7564]], "relaxed_in": "r²SCAN", "before_relaxation": {"source": "a calculated one from the Open Quantum Materials Database", "space_group": "P-4m2", "cell": {"a": 4.13, "c": 5.83}, "sites": [["Mn", "2g", 0, 0.5, 0.244], ["Co", "1a", 0, 0, 0], ["Co", "1c", 0.5, 0.5, 0.5], ["Ni", "1b", 0.5, 0.5, 0], ["Rh", "1d", 0, 0, 0.5], ["Ga", "2g", 0, 0.5, 0.7571]]}}, "values": {"formation_energy_eV_per_atom": -0.397, "energy_above_hull_meV_per_atom": 25, "cohesive_energy_eV_per_atom": 4.36, "band_gap_eV": 0.0, "states_at_fermi_level_per_eV_per_atom": 0.35, "unenhanced_sommerfeld_coefficient_mJ_per_K2_per_mol_of_atoms": 0.83, "density_g_per_cm3": 8.94, "volume_Å3_per_atom": 12.27, "magnetic_order": "ferromagnetic", "kind_of_order_is_decided_in_this_method": true, "net_moment_μB_per_formula_unit": 9.43, "dimensions_of_bonding": 3, "is_polar": false, "nearest_neighbours_Å": {"Mn–Co": 2.49, "Mn–Ni": 2.49, "Co–Ga": 2.5, "Rh–Ga": 2.54}, "neighbours": {"Mn": "4 Co (2 at 2.49 and 2 at 2.54 Å), 2 Ni at 2.49 Å, 2 Rh at 2.54 Å and 5 Ga (1 at 2.83 and 4 at 2.90 Å)", "Co1": "4 Mn at 2.49 Å, 4 Ga at 2.50 Å, 4 Ni at 2.90 Å and 2 Rh at 2.91 Å", "Co2": "4 Ga at 2.54 Å, 4 Mn at 2.54 Å, 4 Rh at 2.90 Å and 2 Ni at 2.91 Å", "Ni": "4 Mn at 2.49 Å, 4 Ga at 2.50 Å and 6 Co (4 at 2.90 and 2 at 2.91 Å)", "Rh": "4 Ga at 2.54 Å, 4 Mn at 2.54 Å and 6 Co (4 at 2.90 and 2 at 2.91 Å)", "Ga": "4 Co (2 at 2.50 and 2 at 2.54 Å), 2 Ni at 2.50 Å, 2 Rh at 2.54 Å and 5 Mn (1 at 2.83 and 4 at 2.90 Å)"}, "lowest_mixture_of_other_formulas": [{"formula": "MnCoNiGa", "space_group": "F-43m", "share_of_atoms": 0.5, "formation_energy_eV_per_atom": -0.369, "structure_is_from": "OQMD"}, {"formula": "MnRh4Ga3", "space_group": "R-3m", "share_of_atoms": 0.25, "formation_energy_eV_per_atom": -0.741, "structure_is_by_analogy": true}, {"formula": "Mn4Co11Ga5", "space_group": "R-3m", "share_of_atoms": 0.125, "formation_energy_eV_per_atom": -0.213, "structure_is_by_analogy": true}, {"formula": "Mn2Co", "space_group": "I4/mmm", "share_of_atoms": 0.081, "formation_energy_eV_per_atom": -0.227, "structure_is_from": "our own calculations"}, {"formula": "MnCo2", "space_group": "Cmmm", "share_of_atoms": 0.044, "formation_energy_eV_per_atom": -0.151, "structure_is_from": "our own calculations"}], "energy_above_that_mixture_meV_per_atom": 25}, "notes_on_the_results": {"notes": ["The formation energy is relative to antiferromagnetic δ-Mn (lower in r²SCAN than its usual form), ferromagnetic fcc Co (lower in r²SCAN than its usual form), ferromagnetic fcc Ni, fcc Rh and α-Ga."]}, "run_times": {"relaxation_and_ground_state": ["The learned potential PET-OMat, first guess at the structure, which DFT may not use (8 atoms): 14 s on 4 vCPUs (Intel Xeon).", "r²SCAN single point, 10 runs (8 atoms, spin-polarised): from 13 s (96 k-points) to 39 s (864 k-points) on 4 vCPUs (AMD EPYC), summing to 4.2 min.", "r²SCAN single point, 8 runs (spin-polarised): from 15 s to 1.9 min (both of those: 16 atoms, 256 k-points, light settings) on 16 vCPUs (AMD EPYC), summing to 4.8 min.", "r²SCAN relaxation, 3 runs (spin-polarised): from 13 s (8 atoms, 392 k-points, 5 steps) to 33 s (16 atoms, 196 k-points, 5 steps) on 16 vCPUs (AMD EPYC), summing to 67 s.", "r²SCAN single point with band energies (8 atoms, 864 k-points, bands at 205 k-points, spin-polarised): 25 s on 16 vCPUs (AMD EPYC).", "Together these used 2.0 vCPU-hours."]}}